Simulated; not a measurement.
{"molecule": "SiH2(OH)2", "what": "The cross section and rate for the ionisation of dihydroxysilane by electrons, with its polarisability, in the gas", "formula": "H4O2Si", "ligands": {"OH": "hydroxo"}, "about": "Each species is calculated as one molecule in vacuum, in its lowest form found. Molecules are chosen to fill series, and some have never been made.", "series": ["The ions of MH2(OH)2, in the gas", "The ions of Si(OH)2X2, in the gas", "The ions of SiH2X2, in the gas", "The ions of SiHₙ(OH)2, in the gas", "The ions of SiH₄₋ₙ(OH)ₙ, in the gas", "The ions of SiH2(OH)ₙ, in the gas"], "method": {"structure": "The lowest form found of the neutral, a singlet, from starts that the learned potential OrbMol-v2 proposed. It was relaxed in ωB97X-D3(BJ), in PySCF.", "cross_section": "The binary-encounter-Bethe (BEB) model of Kim and Rudd (Phys. Rev. A 50, 3954), a formula with no fitted constant, on the binding and kinetic energies of Hartree–Fock orbitals from PySCF 2.15.1. Those are in def2-TZVP. The level with the largest share (84%) of the orbital that ωB97X-D3(BJ)'s ion lacks is moved to ωB97M-V's vertical ionisation energy, as is any that lies above that, and the others keep Hartree–Fock's energies, which are often too deep. The rates depend strongly on those levels, so they're rougher than the peak. It's the total over all the ions that a collision gives, but leaves out excitation followed by autoionisation. Orbitals of like energies are listed together. Atoms beyond Ne have that basis uncontracted, and SBKJC core potentials, after Huo and Kim (Chem. Phys. Lett. 319, 576). Ionisation from those cores is left out.", "on_G₀W₀'s_levels": "The same sum, on ωB97X-D3(BJ)'s orbitals in that basis, with their binding energies from PySCF's G₀W₀ (density-fitted, by analytic continuation), and with no level moved. Each estimates a band of the photoelectron spectrum, without spin–orbit coupling, though beyond about 20 eV a real band often breaks up into satellites. Levels that DFT puts deeper than 40 eV only keep DFT's energies, and are marked so. A level's make-up is Löwdin's, in the free atoms' orbitals.", "dipole_and_polarisability": "ωB97M-V without its VV10 term, in PySCF, with all electrons in x2c-TZVPPall and diffuse functions. The polarisability is the electronic part alone, from the dipole in small static fields."}, "checks_against_measurements": ["On 13 measured peak cross sections of main-group molecules (etchants, CO2 and halides of Si, Ga, Ge and Sn), BEB on Hartree–Fock's levels is off by a mean of 1.54 Å² (20.6%), and it misses the limits that were set beforehand (20% in values, 50% in their differences, and 85% of those with the right sign). Its mean signed error is -9.8%, and its largest is 3.71 Å². Its differences between related molecules are 38% off, and 10 of the 11 that are clearly not zero have the right sign. On those 13, BEB on G₀W₀'s levels is off by 22.7%, and misses the limits too. On 7 more (alcohols, oxides of nitrogen and C2H2), which are too few to judge, the two are off by 12.5% and 20.6%, or 16.1% and 19.5% with a rough value for SiMe4.", "The rates, and the cross sections away from the peak, aren't checked.", "On 240 measured photoelectron bands up to 20 eV, of 50 small closed-shell molecules with no metal (matched in order), G₀W₀ is off by a mean of 0.24 eV (1.6%) and at most 1.0 eV, which passes the limit of 3% that was set beforehand. On 58 measured first bands of closed shells, many with heavy atoms, G₀W₀ is off by a mean of 0.15 eV (1.3%) and at most 0.5 eV, which passes the limit of 3% that was set beforehand. Radicals' aren't checked.", "On 16 measured polarisabilities (of hydrides, halides, three metallocenes and OsO4), ωB97M-V is off by a mean of 0.31 Å³ (3.6%), which passes the limit of 6% that was set beforehand, as do its trends. It had no case like this one, so this counts as unchecked."], "vertical_ionisation_energy_eV": {"ωB97M-V": 11.59, "PBE0-D3(BJ)": 11.32, "r²SCAN-D4": 11.04, "B2GP-PLYP-D3(BJ)": 11.67, "CCSD(T)": 11.9}, "Hartree–Fock_orbitals_[binding_eV,kinetic_eV,electrons]": [[12.6, 26.9, 2, "moved to the ionisation energy"], [13.8, 48.7, 2], [13.8, 61.3, 2], [15.8, 47.3, 4], [16.4, 43.7, 2], [19.4, 48.9, 2], [21.0, 36.8, 2], [36.6, 71.0, 4], [559.5, 794.4, 4]], "BEB_cross_section_Å²": {"12 eV": 0.0402, "15 eV": 0.453, "20 eV": 1.75, "30 eV": 4.03, "50 eV": 6.07, "70 eV": 6.68, "100 eV": 6.71, "200 eV": 5.57, "500 eV": 3.39, "1000 eV": 2.08}, "its_peak": {"eV": 85, "Å²": 6.77}, "BEB_rate_coefficient_for_Maxwellian_electrons_m³_per_s": {"kT = 2 eV": {"value": 6.6e-17, "with_the_methods'_highest_and_lowest_ionisation_energies": [5.8e-17, 8.5e-17]}, "kT = 3 eV": {"value": 7.4e-16, "with_the_methods'_highest_and_lowest_ionisation_energies": [6.8e-16, 8.6e-16]}, "kT = 5 eV": {"value": 6.2e-15, "with_the_methods'_highest_and_lowest_ionisation_energies": [5.9e-15, 6.7e-15]}, "kT = 10 eV": {"value": 3.9e-14, "with_the_methods'_highest_and_lowest_ionisation_energies": [3.8e-14, 4e-14]}}, "on_G₀W₀'s_levels": {"G₀W₀_levels_[binding_eV,kinetic_eV,electrons,make-up]": [[12.0, 35.2, 2, "47% H 1s, 36% O 2p"], [12.4, 60.4, 2, "91% O 2p"], [12.7, 54.0, 2, "83% O 2p"], [14.4, 51.6, 2, "81% O 2p"], [14.5, 43.2, 2, "63% O 2p, 22% Si 3p"], [15.4, 36.9, 2, "37% O 2p, 34% H 1s"], [18.2, 49.8, 2, "71% O 2p"], [19.7, 35.7, 2, "55% O 2p, 23% Si 3s"], [31.8, 71.3, 4, "72% O 2s"], [523.0, 793.8, 4, "100% O 1s", "DFT's"]], "BEB_cross_section_Å²": {"15 eV": 0.557, "20 eV": 2.1, "30 eV": 4.55, "50 eV": 6.75, "70 eV": 7.38, "100 eV": 7.38, "200 eV": 6.09, "500 eV": 3.68, "1000 eV": 2.26}, "its_peak": {"eV": 84, "Å²": 7.46}, "BEB_rate_coefficient_for_Maxwellian_electrons_m³_per_s": {"kT = 2 eV": 7.6e-17, "kT = 3 eV": 8.7e-16, "kT = 5 eV": 7.2e-15, "kT = 10 eV": 4.4e-14}, "agreement": "Its first level, at 12.01 eV, is 4% above ωB97M-V's vertical ionisation energy. Its peak is 10% above that on Hartree–Fock's levels, and its rate at kT = 3 eV is 18% above theirs."}, "in_ωB97M-V": {"dipole_moment_D": 0.96, "mean_polarisability_Å³": 5.22}, "atoms_in_ωB97X-D3(BJ)_Å": "Si 0.000 0.000 0.000; H 1.343 -0.533 -0.315; H -0.091 1.466 -0.167; O -0.387 -0.249 1.581; H -0.296 -1.138 1.929; O -1.000 -0.785 -1.046; H -1.919 -0.514 -1.075", "run_times": ["ωB97X-D3(BJ) relaxations of a neutral species, with its vibrations, and its single points in four functionals and with spin–orbit coupling, and its ions at that structure, its Hartree–Fock orbitals and its dipole in small fields, in PySCF (7 atoms): 151 s on 4 vCPUs (AMD EPYC).", "ωB97X-D3(BJ) single points of a neutral and its cation, with the neutral's Hartree–Fock orbitals and G0W0 levels, in PySCF (7 atoms): 14 s on 4 vCPUs (AMD EPYC)."]}